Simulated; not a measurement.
{"material": "amorphous Sb₃₆Ge₂₈Se₃₆", "nominal_atomic_percent": {"Ge": 28.0, "Sb": 36.0, "Se": 36.0}, "how_its_cells_were_made": "A learned potential (a NEP) cooled 6 melts of about 100 atoms (starting temperature 1200 K) at 0.7 K/ps, under 0.3 GPa, and another, PET-MAD, annealed them. VASP, in r²SCAN+rVV10 without spin, then relaxed each glass's atoms and volume at 0 K. The melts were cooled under a load, which was chosen to bring six trial glasses near their measured densities. So fast a quench leaves more disorder than a real glass has, and the composition may really crystallise or unmix.", "cell": "Number 5 of 6. One cell's values scatter about the glass's.", "atoms_in_the_cell": {"Ge": 28, "Sb": 36, "Se": 36}, "structure": {"method": "A learned potential's quench, last relaxed in r²SCAN+rVV10 by our DFT code.", "cubic_cell_side_angstrom": 14.305, "positions_angstrom": {"Ge": [[4.44, 12.36, 13.4], [1.89, 2.02, 4.38], [0.66, 9.96, 12.51], [13.63, 12.54, 4.03], [2.73, 5.73, 9.64], [1.74, 11.23, 6.18], [12.75, 12.07, 6.32], [8.16, 9.08, 1.66], [7.89, 4.1, 8.6], [12.77, 4.06, 3.27], [7.35, 1.99, 4.48], [11.08, 6.13, 5.76], [0.21, 3.29, 1.45], [4.06, 8.68, 7.54], [4.8, 13.07, 10.11], [6.4, 8.72, 4.79], [13.48, 6.98, 7.97], [8.16, 0.75, 6.47], [12.54, 10.96, 0.19], [0.27, 9.7, 9.89], [12.24, 9.69, 5.79], [12.46, 1.32, 5.51], [13.34, 10.63, 2.52], [2.58, 6.95, 12.98], [8.05, 11.76, 8.16], [6.77, 4.34, 4.95], [9.49, 2.19, 3.27], [11.65, 8.5, 11.14]], "Sb": [[8.18, 0.58, 10.2], [6.11, 5.59, 2.56], [7.37, 3.67, 12.23], [11.12, 3.67, 10.85], [3.83, 1.26, 6.09], [8.45, 5.66, 6.53], [9.13, 9.85, 12.44], [5.18, 4.74, 9.0], [12.85, 4.89, 12.89], [4.45, 4.09, 6.28], [11.51, 14.05, 7.64], [12.81, 0.53, 2.95], [10.04, 3.54, 1.02], [0.61, 8.91, 5.53], [3.26, 2.98, 12.71], [10.17, 12.07, 13.94], [7.17, 3.47, 0.87], [1.42, 9.4, 2.78], [3.27, 8.3, 10.13], [5.9, 7.69, 11.24], [5.22, 11.43, 2.29], [1.56, 0.96, 1.92], [6.25, 10.32, 12.5], [5.32, 0.39, 3.83], [1.94, 5.28, 0.86], [14.29, 7.06, 2.0], [9.14, 11.5, 2.3], [1.11, 4.37, 11.34], [4.3, 1.83, 1.53], [1.0, 13.84, 10.95], [2.82, 6.93, 5.83], [3.52, 4.16, 3.0], [0.12, 2.61, 9.2], [9.58, 1.8, 12.43], [8.94, 5.59, 10.63], [5.15, 2.35, 10.57]], "Se": [[2.42, 9.19, 14.0], [6.52, 13.79, 7.57], [9.59, 12.75, 9.93], [7.12, 12.82, 1.22], [4.38, 8.03, 3.82], [10.32, 0.09, 2.44], [5.91, 13.94, 12.25], [11.25, 5.61, 1.95], [13.83, 7.28, 10.48], [9.72, 13.35, 5.88], [14.15, 5.87, 4.27], [12.3, 10.59, 10.09], [10.67, 2.99, 5.23], [0.33, 12.27, 7.78], [4.94, 6.27, 13.19], [9.15, 7.89, 14.15], [3.09, 11.75, 11.43], [6.69, 11.06, 4.48], [0.15, 12.1, 13.59], [0.11, 2.74, 5.81], [13.2, 2.55, 13.88], [8.28, 7.66, 3.67], [3.9, 11.07, 7.06], [1.71, 12.79, 4.31], [2.26, 1.08, 9.2], [2.11, 0.68, 13.06], [10.89, 8.36, 7.13], [6.19, 10.95, 9.85], [12.91, 8.78, 13.47], [6.41, 8.17, 7.12], [11.95, 5.05, 7.84], [9.46, 1.94, 8.21], [1.33, 5.48, 7.72], [5.85, 9.21, 0.98], [13.0, 0.99, 10.65], [11.53, 9.4, 3.53]]}}, "density": {"method": "The volume that VASP's r²SCAN+rVV10 gave after the learned potential's quench.", "known_error": "It was about 4% under the measured density in 32 chalcogenide glasses and films.", "g_per_cm3": 5.25}, "thermal_conductivity": {"method": "Calculated by the harmonic theory of Allen and Feldman, in r²SCAN+rVV10 without spin, by our plane-wave PAW DFT code. That relaxed the cell's atoms again at its volume, to 0.003 eV/Å, and found its force constants by perturbation theory, at 300 eV and Γ. They were interpolated to 4×4×4 wavevectors. The long-ranged forces of the Born charges are left out in this cell, where the filled and empty levels at that k-point, which may be a defect's, lie within 0.5 eV, and the levels there are smeared by 0.05 eV. A mode's diffusivity sums its couplings to the others by the heat flux, and we gave that sum's delta function a Gaussian's standard deviation of 0.37 meV, which is four spacings of the lower half of the modes. The modes have Bose–Einstein statistics, and the structure is frozen at every temperature. Anharmonicity, the long free paths of sound waves, any electrons' heat and a film's interfaces are left out.", "known_error": "It usually reads low, and it failed its check on changes. For about 35 chalcogenide glasses and films at room temperature, it gave a median of about 0.75 of the measured value, and 0.6 to 1.15 for eight in ten. Most bulk selenides read about 0.7, as did Ge₂Sb₂Te₅, the best-measured film, while one laboratory's films and two Te-rich glasses mostly read high. It followed the changes among bulk Ge–Ga–Se glasses, but among like tellurides it did worse than assuming none. Other temperatures are unchecked, and many such glasses soften or crystallise below 600 K.", "at_300_k_w_per_m_k": 0.157, "along_x_y_and_z_at_300_k_w_per_m_k": [0.176, 0.128, 0.166], "by_temperature_w_per_m_k": {"100 K": 0.144, "150 K": 0.152, "200 K": 0.155, "250 K": 0.156, "300 K": 0.157, "400 K": 0.158, "500 K": 0.158, "600 K": 0.158}}, "run_times": ["r²SCAN+rVV10 relaxation, perturbation theory and Allen–Feldman sums in our DFT code (100 atoms): 1,003 s on 16 vCPUs (AMD EPYC)."]}